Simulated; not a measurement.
{"formula": "Co2NiIrAl4", "space_group": "R-3m", "property": "pair of antisites", "of": {"defect": "Ir and Ni on each other's sites", "charge": 0}, "method": {"name": "r²SCAN supercell, relaxed in a fixed cell", "program": "dft", "known_error": "It wasn't checked against measurement; in seven tests a larger cell changed it by up to 0.34 eV, and may change it by more where the two atoms aren't neighbours or leave their sites."}, "notes": ["Two nearby atoms of unlike elements, from among Al, Co, Ir and Ni, were exchanged in an antiferromagnetic supercell of 96 atoms that repeats every 10.9 Å, and all atoms were relaxed in the fixed cell.", "An element's sites are numbered in the order in which the structure lists them.", "The values leave out spin–orbit coupling.", "The remaining notes are on the crystal's structure and ground state.", "r²SCAN puts the magnetic metals Cr, Fe and Co too low in energy beside many of their compounds, so one that has been made can seem unstable, most of all where that element is among its competing phases.", "r²SCAN can give a metal moments that are too large, or that the real one lacks, and can choose the wrong order."], "caution": "The crystal's structure or ground state is in some doubt; see the notes after the results.", "values": {"energy_to_exchange_two_nearby_atoms_eV": 0.05}, "structure": {"cell": {"a": 4.107, "c": 20.11}, "sites": [["Co", "6c", 0, 0, 0.2512], ["Ni", "3a", 0, 0, 0], ["Ir", "3b", 0, 0, 0.5], ["Al", "6c", 0, 0, 0.1233], ["Al", "6c", 0, 0, 0.3735]], "relaxed_in": "r²SCAN", "starting_structure": "a calculated one from the Alexandria database"}, "ground_state": {"method": "r²SCAN", "program": "dft", "energy_above_hull_meV_per_atom": 6, "magnetic_order": "antiferromagnetic"}, "notes_on_the_results": {"notes": ["The cheapest pair is Ir–Ni (4.11 Å), whose exchange takes 0.05 eV.", "The mean distance to the atoms that were nearest to each site goes from 2.53 to 2.50 Å with Ni on Ir's site and from 2.50 to 2.53 Å with Ir on Ni's site.", "It has a net moment of 0.06 μB.", "A learned potential (PET-OMat) gave DFT its first guesses, and found no other low minimum by pushing the atoms around this pair, leaving aside any in which it goes back. Also relaxed: Ir–Ni (4.10 Å), at the same energy; Co–Ni (2.90 Å), 0.15 eV higher; Co–Ni (2.87 Å), 0.20 eV higher; Co–Ir (2.91 Å), 0.31 eV higher. Further pairs were relaxed only with that potential, which puts Al2–Co (2.46 Å), Al2–Ni (2.50 Å), Al2–Co (2.51 Å) and 6 more higher, though it can misrank them.", "The remaining notes are on the crystal's structure and ground state.", "In its magnetic order, a distortion strains the crystal by up to 0.4% and shifts atoms by up to 0.01 Å, which is averaged out in the structure that is given."]}, "run_times": {"this_property": ["The learned potential PET-OMat, relaxations of a supercell with an antisite pair (96 atoms, 14 defect positions): 25 s on 16 vCPUs (Intel Xeon).", "r²SCAN relaxation in a fixed cell, 6 runs (96 atoms, 18 k-points, spin-polarised): from 37 min to 68 min (both of those: 4 steps) on 16 vCPUs, summing to 4.8 h.", "r²SCAN single point, 21 runs (spin-polarised): from 23 s (16 atoms, 108 k-points) to 36 min (96 atoms, 18 k-points) on 16 vCPUs, summing to 7.0 h.", "r²SCAN single point, 2 runs (96 atoms, 144 k-points, spin-polarised): 37 to 94 min each on 32 vCPUs.", "Together these used 259 vCPU-hours.", "Its runs, timed or not, include those on the perfect crystal."]}}